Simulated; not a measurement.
{"material": "amorphous SiO₂/largely crystalline HfO₂ with an oxide layer of Ba, at 10.9×10¹⁴ cations/cm²", "family": "thinner and thicker dipole layers between amorphous silica and largely crystalline hafnia", "design": {"dopant": "Ba", "codopant": null, "share": 50, "cations": 12}, "added_cations_1e14_per_cm2": {"Ba": 10.88}, "method": "Learned potentials made this structure. NEP89 quenched the two films, and PET-MAD relaxed them, and then, with every mass set to 25 u, melted the middle of the stack at 5000 K, held it at 3200 K for 4.5 ps, cooled it to 1400 K in 9 ps and then to 100 K, and relaxed it. r²SCAN at 500 eV (PAW, Γ point, dipole correction) then relaxed it for up to 12 steps, towards 0.12 eV/Å. Atoms tagged 0 stayed where the potentials put them, and those tagged 2 moved as one body. The undoped stacks' and crystalline oxides' values were calculated beforehand in the DFT code, with the same PAW files. A threshold shift is the vacuum step of a blank, which is the same stack with a layer of HfO₂, less this stack's. The blank's layer has as many cations as this one. What HSE06 adds to the blank is taken from a blank with eight. No cell was tested for whether bonds still join the silica to the hafnia.", "check_against_measurements": "At this dose the method failed its check. With La, Al and Y, mean shifts from the blank were 0.37 V off, where predicting no shift gives 0.29, though the three came out in the measured order. From the stack with no layer, which wasn't the check's zero, they were 0.20 V off. The measured values were interpolated or scaled from other doses, and the other elements and quantities are unchecked at this one. No measured shift was compared for Ba.", "limits": "There is no silicon channel, gate metal or fixed charge, and the layer was put at the interface by hand. The potentials have no explicit long-range electrostatics. PET-MAD's energies favour large dipoles more than r²SCAN's do, so it probably exaggerates differences between layers. The slab's free faces can set its gap. The melt's height is fixed by an assumed volume for each oxide, which the added thickness mostly repeats.", "note": "This is one small glass. Its step scatters from glass to glass by 0.6 to 1.2 V, depending on the layer, so only the mean of many is a prediction. A state's shares are as the DFT code divides it among the atoms, and another division would give other shares.", "zero_of_the_shifts": "The blank only adds HfO₂ to HfO₂, which should shift nothing, yet its vacuum step lies 0.41 ± 0.05 V from that of the stack with no layer, for an unknown cause. So the zero of these shifts is unsure by about that much, and those from the blank were mostly more negative than the measured ones.", "threshold_shift_of_all_cells_V": {"mean": -1.905, "standard_error": 0.092, "cells": 128, "mean_from_the_stack_with_no_layer": -1.495}, "r2SCAN": {"vacuum_step_hafnia_less_silica_eV": -0.348, "slab_gap_eV": 3.453, "highest_filled_state_shares": {"Si": 0.0, "O": 0.9, "Hf": 0.0, "Ba": 0.09}, "lowest_empty_state_shares": {"Si": 0.0, "O": 0.4, "Hf": 0.6, "Ba": 0.0}, "threshold_shift_V": -1.175, "largest_force_left_eV_per_angstrom": 0.334, "dopants": {"Ba": {"effective_coordination_number": 5.74, "oxygen_bond_angstrom": 2.717, "share_of_its_oxygens_on_Si": 0.62, "share_of_its_oxygens_on_Hf": 0.42}}, "Si_O_Si_bridges": 39, "oxygens_on_one_Si": 19, "O_O_bonds": 0}, "structure_from_the_learned_potentials": {"cell_angstrom": [10.5, 10.5, 31.0], "elements": "Si O O O O O O O O O Si Si O Si O O O O O Si O O Si Si Si O O Si O O O O O Si Si Si Si O O O Si O Si O O Si O Si O O O O O O O Si Si O O Si O Si Si O O Si O O O O O Si Hf Hf O Hf Hf O O O Hf O Hf O O O O O O O O O O O Hf Hf O O O O O O O O O O O Hf O O O Hf O Hf Hf O Hf O O Hf O Hf Hf O O Hf O O Hf O O Hf Hf O Hf O O O Hf O Hf O O Hf Ba Ba Ba Ba O Ba O Ba Ba O Ba O O O O O Ba Ba Ba O O Ba O O", "tags": "010010000000111110100001100110100011110101010110101010110010011000011110111212122212222222211122112221121221121212111212122211122111212111121221111111111111111111111111", "positions_angstrom": [[1.001, 0.464, 6.143], [0.697, 9.181, 9.855], [0.733, 9.462, 5.516], [10.414, 1.648, 5.801], [1.948, 10.11, 11.889], [9.079, 9.995, 8.48], [3.467, 5.588, 7.355], [7.79, 6.24, 5.155], [2.524, 7.428, 5.53], [0.857, 7.606, 7.468], [3.625, 1.691, 6.606], [9.263, 5.832, 5.737], [9.754, 9.608, 12.026], [3.57, 9.838, 11.653], [0.798, 8.942, 17.464], [9.807, 2.239, 12.356], [8.994, 5.984, 14.416], [1.061, 4.887, 7.704], [10.218, 0.788, 19.307], [0.24, 6.236, 8.097], [2.949, 3.075, 7.093], [9.174, 3.035, 7.834], [0.988, 7.881, 5.865], [8.265, 6.11, 13.016], [4.757, 2.002, 11.992], [4.939, 6.402, 5.206], [7.831, 2.153, 5.777], [2.921, 4.945, 15.387], [10.402, 6.294, 9.671], [4.55, 7.909, 7.287], [8.127, 2.416, 10.113], [6.599, 3.22, 7.834], [0.977, 0.293, 7.748], [2.572, 4.368, 7.967], [9.682, 2.329, 10.792], [0.044, 10.418, 9.014], [9.456, 5.128, 10.334], [7.629, 9.164, 10.375], [10.41, 6.859, 5.145], [4.089, 10.012, 10.058], [3.802, 6.824, 6.322], [8.045, 4.875, 9.504], [9.294, 2.764, 6.211], [6.765, 5.53, 12.93], [5.089, 1.95, 5.939], [8.161, 9.141, 11.927], [2.921, 4.508, 9.526], [7.906, 3.385, 8.812], [2.634, 5.7, 16.807], [3.947, 0.714, 7.84], [4.288, 0.497, 12.543], [9.305, 6.053, 7.362], [10.479, 1.191, 9.975], [6.349, 5.993, 7.317], [10.343, 3.774, 10.284], [9.767, 0.336, 20.858], [7.565, 9.588, 8.81], [6.233, 4.165, 5.38], [1.072, 7.574, 11.985], [6.339, 5.727, 5.71], [6.504, 0.295, 8.585], [4.937, 0.624, 9.179], [0.711, 9.042, 11.528], [2.498, 0.951, 5.695], [7.126, 8.416, 7.792], [6.422, 2.822, 6.247], [9.533, 4.225, 5.485], [9.236, 5.411, 11.872], [5.494, 7.045, 9.521], [1.472, 4.335, 14.82], [5.033, 1.844, 10.285], [5.906, 7.376, 8.022], [1.891, 2.563, 21.665], [8.922, 3.032, 21.652], [1.484, 9.054, 19.877], [8.764, 7.077, 25.426], [5.358, 8.162, 21.776], [1.76, 8.331, 23.842], [3.57, 9.547, 22.152], [1.763, 0.357, 24.037], [3.513, 9.744, 24.326], [5.263, 8.332, 23.844], [7.113, 5.416, 20.203], [0.016, 5.927, 25.85], [3.513, 3.12, 25.797], [8.763, 5.605, 24.04], [0.013, 8.367, 25.799], [5.261, 3.081, 23.841], [7.009, 3.119, 25.796], [7.012, 8.37, 25.802], [3.514, 0.68, 25.85], [7.007, 9.263, 22.216], [3.331, 4.298, 22.184], [3.708, 1.728, 22.007], [3.513, 4.492, 24.326], [0.013, 9.742, 24.328], [8.328, 1.164, 21.099], [3.866, 3.616, 15.688], [0.014, 3.119, 25.795], [7.012, 0.68, 25.855], [1.763, 3.082, 23.841], [7.042, 3.972, 22.126], [0.122, 4.293, 22.167], [3.514, 5.93, 25.853], [3.062, 7.03, 21.35], [8.762, 8.332, 23.844], [5.265, 0.356, 24.036], [1.465, 0.215, 18.345], [5.15, 9.105, 20.106], [5.262, 5.606, 24.037], [0.263, 7.148, 21.78], [7.012, 9.742, 24.33], [3.5, 10.409, 18.41], [1.764, 7.077, 25.424], [5.098, 3.211, 21.634], [9.134, 9.278, 20.172], [7.379, 7.404, 17.291], [8.762, 0.355, 24.041], [6.835, 6.77, 21.712], [5.264, 1.827, 25.424], [7.097, 9.27, 17.135], [8.763, 1.828, 25.426], [5.262, 7.077, 25.426], [7.011, 5.931, 25.85], [1.776, 3.855, 20.13], [4.038, 0.34, 20.355], [5.271, 4.523, 20.153], [0.014, 0.68, 25.851], [1.764, 1.829, 25.424], [6.344, 6.522, 18.736], [10.401, 9.749, 22.136], [1.753, 8.573, 21.734], [7.012, 4.493, 24.326], [2.217, 1.24, 20.091], [0.014, 4.493, 24.325], [1.466, 1.698, 17.032], [7.228, 9.952, 12.91], [8.089, 2.604, 16.467], [8.689, 7.998, 21.683], [1.766, 5.607, 24.034], [10.386, 7.797, 18.973], [3.509, 8.371, 25.796], [8.762, 3.081, 23.842], [1.572, 5.579, 21.161], [0.527, 7.138, 15.352], [2.249, 1.894, 14.498], [10.067, 3.626, 17.524], [3.627, 7.602, 18.398], [6.08, 2.522, 12.709], [5.49, 4.774, 10.815], [3.534, 3.019, 12.233], [6.361, 4.258, 15.166], [1.721, 4.949, 12.27], [8.792, 6.758, 20.081], [3.493, 3.336, 18.261], [6.351, 6.655, 15.866], [8.108, 7.619, 12.446], [3.911, 8.334, 11.975], [8.499, 3.914, 19.906], [5.354, 1.807, 20.078], [7.449, 0.856, 18.459], [8.099, 1.47, 14.004], [5.514, 7.905, 13.883], [0.068, 1.68, 21.693], [1.16, 6.333, 19.337], [2.993, 7.481, 9.646], [9.372, 6.971, 17.403], [3.478, 5.944, 14.237]]}, "structure_after_r2SCAN": {"cell_angstrom": [10.5, 10.5, 31.0], "elements": "Si O O O O O O O O O Si Si O Si O O O O O Si O O Si Si Si O O Si O O O O O Si Si Si Si O O O Si O Si O O Si O Si O O O O O O O Si Si O O Si O Si Si O O Si O O O O O Si Hf Hf O Hf Hf O O O Hf O Hf O O O O O O O O O O O Hf Hf O O O O O O O O O O O Hf O O O Hf O Hf Hf O Hf O O Hf O Hf Hf O O Hf O O Hf O O Hf Hf O Hf O O O Hf O Hf O O Hf Ba Ba Ba Ba O Ba O Ba Ba O Ba O O O O O Ba Ba Ba O O Ba O O", "tags": "010010000000111110100001100110100011110101010110101010110010011000011110111212122212222222211122112221121221121212111212122211122111212111121221111111111111111111111111", "positions_angstrom": [[1.001, 0.464, 6.143], [0.672, 9.252, 9.88], [0.733, 9.462, 5.516], [10.414, 1.648, 5.801], [1.838, 10.278, 11.889], [9.079, 9.995, 8.48], [3.467, 5.588, 7.355], [7.79, 6.24, 5.155], [2.524, 7.428, 5.53], [0.857, 7.606, 7.468], [3.625, 1.691, 6.606], [9.263, 5.832, 5.737], [9.632, 9.789, 11.972], [3.448, 9.943, 11.632], [-0.078, 9.425, 16.945], [9.804, 2.224, 12.382], [8.53, 5.616, 14.363], [1.061, 4.887, 7.704], [9.259, 1.29, 18.743], [0.24, 6.236, 8.097], [2.949, 3.075, 7.093], [9.174, 3.035, 7.834], [0.988, 7.881, 5.865], [8.0, 6.15, 12.979], [4.67, 2.067, 11.922], [4.939, 6.402, 5.206], [7.831, 2.153, 5.777], [2.539, 5.266, 14.944], [10.405, 6.312, 9.669], [4.55, 7.909, 7.287], [8.109, 2.442, 10.128], [6.599, 3.22, 7.834], [0.977, 0.293, 7.748], [2.572, 4.368, 7.967], [9.653, 2.37, 10.825], [0.023, 10.474, 9.019], [9.379, 5.194, 10.329], [7.661, 9.018, 10.343], [10.41, 6.859, 5.145], [4.031, 10.067, 10.046], [3.802, 6.824, 6.322], [8.025, 4.895, 9.432], [9.294, 2.764, 6.211], [6.476, 5.87, 12.623], [5.089, 1.95, 5.939], [8.089, 9.164, 11.934], [2.925, 4.504, 9.509], [7.906, 3.385, 8.812], [2.175, 6.198, 16.22], [3.947, 0.714, 7.84], [4.217, 0.575, 12.492], [9.305, 6.053, 7.362], [10.461, 1.283, 9.934], [6.349, 5.993, 7.317], [10.276, 3.847, 10.364], [8.77, 0.839, 20.275], [7.565, 9.588, 8.81], [6.233, 4.165, 5.38], [0.871, 7.761, 12.13], [6.339, 5.727, 5.71], [6.504, 0.295, 8.585], [4.929, 0.641, 9.172], [0.603, 9.198, 11.558], [2.498, 0.951, 5.695], [7.126, 8.416, 7.792], [6.422, 2.822, 6.247], [9.533, 4.225, 5.485], [9.023, 5.601, 11.796], [5.462, 7.091, 9.511], [1.107, 4.84, 14.226], [5.004, 1.885, 10.222], [5.906, 7.376, 8.022], [0.86, 3.04, 21.105], [7.914, 3.517, 21.093], [0.602, 9.594, 19.341], [7.746, 7.547, 24.854], [4.345, 8.629, 21.203], [0.743, 8.801, 23.27], [2.577, 10.02, 21.595], [0.746, 0.826, 23.464], [2.495, 10.213, 23.753], [4.245, 8.801, 23.272], [6.038, 5.877, 19.754], [-1.002, 6.397, 25.277], [2.495, 3.59, 25.224], [7.746, 6.074, 23.468], [-1.005, 8.837, 25.226], [4.244, 3.55, 23.268], [5.991, 3.589, 25.224], [5.995, 8.839, 25.229], [2.497, 1.15, 25.278], [6.001, 9.756, 21.631], [2.298, 4.769, 21.607], [2.67, 2.194, 21.484], [2.496, 4.962, 23.753], [-1.005, 10.212, 23.756], [7.33, 1.669, 20.509], [3.2, 3.828, 15.411], [-1.004, 3.588, 25.222], [5.994, 1.15, 25.283], [0.746, 3.552, 23.268], [6.024, 4.454, 21.577], [-0.874, 4.776, 21.596], [2.496, 6.399, 25.28], [2.095, 7.514, 20.835], [7.744, 8.801, 23.272], [4.247, 0.826, 23.464], [0.499, 0.72, 17.77], [4.181, 9.637, 19.564], [4.244, 6.076, 23.465], [-0.755, 7.64, 21.001], [5.995, 10.212, 23.758], [2.558, 11.011, 17.839], [0.747, 7.546, 24.852], [4.084, 3.638, 21.109], [8.132, 9.81, 19.578], [6.618, 7.697, 17.126], [7.744, 0.825, 23.469], [5.871, 7.256, 21.237], [4.246, 2.297, 24.852], [6.062, 9.408, 16.437], [7.745, 2.297, 24.853], [4.245, 7.547, 24.854], [5.994, 6.4, 25.278], [0.74, 4.322, 19.557], [3.014, 0.826, 19.83], [4.243, 4.949, 19.644], [-1.004, 1.149, 25.278], [0.746, 2.298, 24.851], [5.176, 7.062, 18.412], [9.385, 10.211, 21.558], [0.768, 9.049, 21.177], [5.994, 4.963, 23.753], [1.211, 1.748, 19.537], [-1.004, 4.962, 23.752], [0.415, 2.144, 16.408], [7.033, 10.028, 12.719], [7.185, 2.668, 16.173], [7.655, 8.532, 21.073], [0.748, 6.076, 23.461], [9.536, 8.263, 18.462], [2.491, 8.84, 25.223], [7.744, 3.551, 23.269], [0.623, 6.041, 20.569], [-0.117, 7.302, 14.934], [1.503, 2.236, 14.006], [9.023, 4.021, 17.082], [2.75, 8.122, 17.849], [6.007, 2.62, 12.582], [5.426, 4.764, 10.649], [3.448, 3.084, 12.104], [5.681, 4.316, 14.704], [1.839, 5.313, 11.908], [7.654, 7.365, 19.348], [2.596, 3.739, 17.808], [6.003, 6.582, 15.728], [8.238, 7.78, 12.816], [3.696, 8.416, 11.913], [7.51, 4.476, 19.393], [4.376, 2.25, 19.59], [6.351, 1.021, 17.972], [7.893, 1.481, 14.007], [5.326, 8.148, 13.899], [-0.949, 2.154, 21.151], [0.354, 6.816, 18.723], [3.001, 7.65, 9.562], [8.639, 7.422, 16.906], [3.484, 5.974, 13.842]]}, "run_times": ["melt and quench of 2 cells with the learned potential PET-MAD, 64 runs (168 atoms): 2,013 to 5,289 s each on 4 vCPUs (AMD EPYC, Intel Xeon).", "r²SCAN relaxation, 127 runs (168 atoms): 137 to 1,746 s each on 16 vCPUs (AMD EPYC, Intel Xeon).", "HSE06 single point, 4 runs (168 atoms): 495 to 1,125 s each on 16 vCPUs (AMD EPYC, Intel Xeon).", "r²SCAN relaxation (168 atoms): 643 s on 16 vCPUs (AMD EPYC)."]}